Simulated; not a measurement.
{"formula": "Be4TeO7", "space_group": "F-43m", "property": "band gap under pressure", "method": {"name": "r²SCAN, from cells of slightly less and more volume with the shape and atoms relaxed, at 0 K", "program": "dft", "known_error": "In our tests of r²SCAN on nine mostly stiff crystals without moments, the gap's dE/d ln V was on average 1.0 eV from the measured one and its dE/dP 7 meV per GPa, though a soft crystal's error per GPa can be many times that."}, "notes": ["The slopes leave out spin–orbit coupling, which can change them.", "The remaining notes are on the crystal's structure and ground state.", "The gap in r²SCAN is typically 20 to 30% too narrow, by our tests."], "structure": {"cell": {"a": 7.581}, "sites": [["Be", "16e", 0.373, 0.373, 0.373], ["Te", "4a", 0, 0, 0], ["O", "4c", 0.25, 0.25, 0.25], ["O", "24f", 0.2533, 0, 0]], "relaxed_in": "r²SCAN", "starting_structure": "a measured one from the Crystallography Open Database"}, "values": {"gap_slope_with_pressure_meV_per_GPa": 42.3, "gap_slope_with_log_volume_eV": -8.53, "least_direct_gap_slope_with_log_volume_eV": -8.53, "hydrostatic_bulk_modulus_GPa": 201}, "ground_state": {"method": "r²SCAN", "program": "dft", "energy_above_hull_meV_per_atom": 0, "band_gap_eV": 2.39, "band_gap_with_spin_orbit_eV": 2.39, "magnetic_order": "none"}, "notes_on_the_results": {"notes": ["With 2% less and more volume (steps of 0.02 in ln V), and the shape and atoms relaxed, the pressure changes by +4.19 and −3.86 GPa, which is a bulk modulus of 201 GPa.", "The r²SCAN gap changes by +173 meV when squeezed and by −168 meV when stretched, so dE/d ln V is −8.53 eV and dE/dP is 42.3 meV per GPa.", "The gap stays direct, so the least direct gap has nearly the same slope."]}, "run_times": {"this_property": ["r²SCAN relaxation in a fixed cell, 3 runs (12 atoms, 7×7×7 k-mesh): from 9 s (1 step) to 22 s (4 steps) on 4 vCPUs (AMD EPYC), summing to 47 s.", "r²SCAN single point with band energies, 3 runs (12 atoms, 5×5×5 k-mesh, bands at 20 k-points): 7 to 8 s each on 4 vCPUs (AMD EPYC), summing to 22 s.", "Together these used 4.6 vCPU-minutes."]}}